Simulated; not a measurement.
{"formula": "SrAs2O6", "space_group": "P-31m", "property": "Seebeck coefficient against doping and temperature", "of": {"carriers": "holes"}, "method": {"name": "Boltzmann equation at a constant relaxation time, on r²SCAN's bands with spin–orbit coupling", "program": "The DFT code and BoltzTraP2 26.3.1"}, "notes": ["BoltzTraP2 interpolated the bands from 107 k-points that symmetry leaves distinct, and misses further points near the edges by about 3 meV.", "Each mass is that of one parabolic band with as many holes and the same conductivity or Seebeck coefficient.", "The values without an axis are for grains of all orientations side by side.", "While one sign of carrier conducts, the coefficient depends on how the relaxation time changes with energy, and not on its length. The second set of values has scattering in proportion to the density of states, which in doped crystals missed measurements by more, nearly always falling short, and sometimes had the wrong sign.", "Doping only moves the Fermi level in the static crystal's bands, which is crude at 10²¹ per cm³. Phonon drag and polarons are left out, and whether the crystal can be so doped or so heated isn't calculated.", "The remaining notes are on the crystal's structure and ground state.", "The gap in r²SCAN is typically 20 to 30% too narrow, by our tests."], "caution": "Some of these results are doubtful; see the notes after them.", "structure": {"cell": {"a": 4.871, "c": 5.461}, "sites": [["Sr", "1a", 0, 0, 0], ["As", "2d", "1/3", "2/3", 0.5], ["O", "6k", 0.3829, 0, 0.31]], "relaxed_in": "r²SCAN", "starting_structure": "a calculated one from the Materials Project"}, "values": {"net_doping_per_cm3": [1e+18, 1e+19, 1e+20, 1e+21], "seebeck_coefficient_microvolt_per_K": {"300 K": [833, 635, 436, 240], "600 K": [886, 688, 489, 290], "900 K": [917, 718, 520, 322]}, "seebeck_coefficient_with_scattering_by_density_of_states_microvolt_per_K": {"300 K": [801, 603, 405, 213], "600 K": [876, 677, 479, 282], "900 K": [920, 722, 524, 327]}, "seebeck_coefficient_by_axis_microvolt_per_K": {"a": {"300 K": [840, 641, 443, 247], "600 K": [894, 696, 498, 299], "900 K": [924, 726, 528, 329]}, "c": {"300 K": [822, 623, 425, 225], "600 K": [867, 669, 470, 271], "900 K": [898, 700, 501, 302]}}, "conductivity_over_relaxation_time_1e18_per_ohm_m_s": {"300 K": [0.0042, 0.042, 0.42, 4.0], "600 K": [0.003, 0.03, 0.3, 2.9], "900 K": [0.0024, 0.024, 0.24, 2.3]}, "conductivity_over_relaxation_time_by_axis_1e18_per_ohm_m_s": {"a": {"300 K": [0.004, 0.04, 0.4, 3.9], "600 K": [0.0031, 0.031, 0.31, 3.0], "900 K": [0.0026, 0.026, 0.25, 2.5]}, "c": {"300 K": [0.0046, 0.046, 0.45, 4.3], "600 K": [0.0029, 0.029, 0.29, 2.8], "900 K": [0.0021, 0.021, 0.21, 2.0]}}, "fermi_level_below_the_valence_band_top_eV": {"300 K": [-0.2, -0.14, -0.08, -0.01], "600 K": [-0.44, -0.32, -0.2, -0.08], "900 K": [-0.7, -0.52, -0.34, -0.16]}, "conductivity_mass_in_electron_masses": {"300 K": [6.7, 6.7, 6.7, 7.0], "600 K": [9.3, 9.3, 9.3, 9.6], "900 K": [12, 12, 12, 12]}, "seebeck_mass_in_electron_masses": {"300 K": [14, 14, 14, 13], "600 K": [10, 10, 10, 10], "900 K": [8.8, 8.8, 8.8, 8.7]}, "highest_power_factor_over_relaxation_time_1e10_W_per_m_K2_s": {"300 K": 23, "600 K": 25, "900 K": 24}, "doping_at_that_power_factor_per_cm3": {"300 K": 1e+21, "600 K": 1e+21, "900 K": 1e+21}, "seebeck_coefficient_at_that_power_factor_microvolt_per_K": {"300 K": 240, "600 K": 290, "900 K": 322}, "gap_of_these_bands_eV": 4.4}, "ground_state": {"method": "r²SCAN", "program": "dft", "energy_above_hull_meV_per_atom": 0, "magnetic_order": "none"}, "notes_on_the_results": {"notes": ["The holes are so heavy that they may hop rather than move in bands, which the calculation assumes.", "The bands have a gap of 4.40 eV, against a gap of 4.40 eV without spin–orbit coupling.", "Within 0.3 eV of their top, the valence bands have maxima at a point near k = (0.18, 0.17, 0.03) (one valley), at a point near k = (0.31, −0.15, 0.19) (6 valleys, 0.11 eV lower), at a point near k = (0.44, 0.12, 0.22) (6 valleys, 0.14 eV lower), at K (2 valleys, 0.16 eV lower) and further off at other points. Here k is in the reciprocal axes of the conventional cell. Valleys with a barrier of under 15 meV between them count as one.", "The highest power factor is sought among the dopings of 10¹⁷ to 10²¹ per cm³ that give the coefficient the carriers' own sign, and leave the Fermi level within 0.5 eV of the gap. At 300, 600 and 900 K it is still rising at one of those limits."], "on_the_method": {"known_error": "In our only tests with gaps over 1 eV in r²SCAN, on three oxides and TiCoSb, whose gaps reach 2.2 eV, it fell short of all 14 measured coefficients, typically by a third."}}, "run_times": {"this_property": ["r²SCAN+SOC single point with band energies, 2 runs (9 atoms, 96 k-points): 11 s (bands at 55 k-points) and 12 s (bands at 86 k-points) on 16 vCPUs (AMD EPYC).", "r²SCAN+SOC single point with band energies (9 atoms, 96 k-points, bands at 6 k-points): 14 s on 4 vCPUs (AMD EPYC).", "BoltzTraP2, band interpolation and Boltzmann transport (9 atoms, 9 bands, 107 irreducible k-points): 10 s on 4 vCPUs (AMD EPYC).", "BoltzTraP2, band interpolation and search for valleys (9 atoms, 9 bands, 107 irreducible k-points): 3 s on 4 vCPUs (AMD EPYC).", "Together these used 7.9 vCPU-minutes."]}}